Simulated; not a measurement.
{"formula": "Mg3(BO3)2", "space_group": "Pnnm", "property": "the electronic and static permittivities, Born charges and optical vibrations at Γ", "method": {"name": "the dielectric response, starting from the crystal as relaxed in RPBE", "program": "our DFT code", "run_in": "RPBE", "as_run": ["Our DFT code calculated the response to a field and the vibrations at Γ by perturbation theory in RPBE, for the relaxed crystal."], "by_quantity": ["birefringence: RPBE, of the electrons alone, at long wavelengths; in size", "refractive index: RPBE, of the electrons alone, at long wavelengths"], "in_general": "Perturbation theory gives the electronic permittivity and, except in most magnets, the Born charges. Where it can't take the ground state's functional, another stands in. Harmonic vibrations give the ions' part. Against measurements, r²SCAN's electronic permittivity was typically 5% off (HSE06's 2%), at worst 31% high or 66% low, and the top frequency 3%. Across 120 crystals, r²SCAN's static permittivity was typically 4% off below 20, and 21% above. Our DFT code gives the electrons' response and force constants. A repeat uses VASP. Our own scripts take slopes where runs give only forces or Berry phases, impose symmetry and sum rules, find the modes, and apply Gonze and Lee's formulas."}, "notes": ["Our DFT code calculated the response to a field and the vibrations at Γ by perturbation theory in RPBE, for the relaxed crystal."], "values": {"electronic_permittivity": 2.86, "static_permittivity": 8.2, "refractive_index": 1.692, "birefringence": 0.027, "lowest_optical_vibration_at_Γ_in_cm⁻¹": 139, "highest_vibration_at_Γ_without_the_longitudinal_shift_in_cm⁻¹": 1260, "highest_vibration_at_Γ_with_the_longitudinal_shift_in_cm⁻¹": 1350}, "structure": {"cell": {"a": 4.581, "b": 5.535, "c": 8.601}, "sites": [["Mg", "2a", 0, 0, 0], ["Mg", "4f", 0, 0.5, 0.1872], ["B", "4g", 0.4549, 0.2541, 0], ["O", "4g", 0.2517, 0.6816, 0], ["O", "8h", 0.2003, 0.7048, 0.3622]], "relaxed_in": "RPBE", "starting_structure": "a measured one from the Crystallography Open Database"}, "notes_on_the_results": {"notes": ["Electronic permittivity ε∞, with the ions held: 2.92 along a, 2.83 along b and 2.84 along c, with a mean of 2.86. Well below the gap and above the vibrations, the mean gives a refractive index of 1.692, and the birefringence is 0.027.", "Born charges in e, as means over directions: Mg1 +2.02 (principal values +1.59, +2.16 and +2.32), Mg2 +2.17, B +2.04 (principal values +1.18, +2.28 and +2.66), O1 −1.79 (principal values −2.50, −1.61 and −1.26), O2 −1.72 (principal values −2.28, −1.50 and −1.38).", "Static permittivity, with the ions free and the cell held: 8.49 along a, 8.03 along b and 8.10 along c, with a mean of 8.21. Of the 5.35 that the ions add to the mean, 1.12 comes from the vibration at 294 cm⁻¹ (kinetic energy 68% Mg and 24% O), 0.78 from that at 384 cm⁻¹ (70% Mg and 29% O) and 0.64 from that at 332 cm⁻¹ (61% O and 39% Mg). The lowest vibration that adds 0.1 or more is at 139 cm⁻¹ (61% O, 26% Mg and 13% B), and adds 0.11. The polar vibrations' mean frequency, weighted by what each adds and taken over inverse squares, is 305 cm⁻¹.", "Optical vibrations at Γ, without the longitudinal shift, run from 139 to 1260 cm⁻¹, and number 63. The lowest one's kinetic energy is 61% O, 26% Mg and 13% B, and the highest one's 70% B and 29% O. With the field that a long polar wave brings, the highest frequency in any direction is 1350 cm⁻¹."]}, "run_times": {"this_calculation": ["Our DFT code, RPBE DFPT Γ-point phonons, permittivity and Born charges with their ground state (22 atoms, 48 k-points, further k-points of its own for the field's response): 35 s on 16 vCPUs (Intel Xeon)."]}}